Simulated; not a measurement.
{"step": "HCHO* → HCO* + H*", "face": "C54-TiSi₂(131)", "about": "Part of a network of reactions for the thermal atomic layer deposition of TiSi2 on itself. The slab was cut from the crystal at rev-vdW-DF2's lattice (a = 4.805, b = 8.267, c = 8.541 Å), and is 7.5 Å thick, with its lowest 50% of atoms held and Si and Ti outermost. In rev-vdW-DF2 its surface energy is 10% above that of the lowest face that was tried, (111), at chemical potentials midway between those of the film's equilibria with its two neighbouring solids. In rev-vdW-DF2's tests of this slab with Cl, CO and an adatom, a finer k-mesh than the energies' moved an energy of adsorption by up to 0.01 eV (0.8%), a wider cell (where the site was the same) by 0.008 eV (0.5%), and more held layers by 0.01 eV (0.7%), where the percentages are of those energies' mean size. By rev-vdW-DF2's static energies this ending would take up more Si even at the film's Si-poor limit, so a lone fragment here binds to a face that would probably be partly covered. The film is taken to be this form of the crystal, though it may grow in another, or be amorphous.", "method": "Plane-wave PAW DFT in our DFT code. rev-vdW-DF2 made the structures and vibrations, from starts that learned potentials proposed, and r²SCAN+rVV10, optB88-vdW and RPBE are single points on those structures. optB88-vdW is close kin to rev-vdW-DF2, so their agreement shows little, and RPBE has no dispersion, so it binds large fragments too weakly. A star marks what is adsorbed. Each fragment is alone in its cell on a clean face, where a film that grows is crowded and rough. Energies are electronic, with no zero-point energy unless they say so. The slab is Ti24Si48, with its lowest 36 atoms held, in a cell of 1.11 nm² by 22.5 Å, with a dipole correction. Its k-mesh is 2×2 shifted for structures and 3×3 shifted for energies, which are extrapolated from a Gaussian smearing of 0.2 eV. Each energy had a search for lower electronic states. rev-vdW-DF2's also tested for a magnet, and the other methods have spin only where it found one. Wavenumbers are with the slab held still, so by the reduced mass the stretch of a bond to one of its atoms is too low, by up to about half where that atom is much the lighter. Reactants and products are each at their lowest found, and apart, from runs that aren't among those timed here. Free molecules and solids were relaxed in rev-vdW-DF2 too, in cells and meshes of their own, and each method has one cutoff for them and the slab. Atoms count as bonded within 1.22 times the sum of their covalent radii plus 0.1 Å, and hollows of different stacking aren't told apart.", "search": "The learned potential PET-MAD began 18 scans and 40 guesses with the bonds half made, and refined the lowest, which it also tried at 24 other places. Another learned potential climbed from 32 copies of the lowest tops. DFT tried 2 of the lowest paths, and a lower one may exist. Moves between sites and conformers are taken to be faster than the step. One calculator jumped between all these structures, which is the likely cause of any warning on its trajectory's energy.", "known_errors": ["Against 15 barriers of small molecules on Ru, Rh, Ir and NiAl, derived from measurements (three are those of functionals that match molecular beams, one of them RPBE), the mean absolute error was 0.41 eV (46% of the mean size) in rev-vdW-DF2, 0.50 (55%) in r²SCAN+rVV10, 0.35 (39%) in optB88-vdW and 0.16 (18%) in RPBE. On average rev-vdW-DF2 put the 7 from the gas 0.56 eV (77%) too low, the 5 splittings on the surface 0.29 eV (31%) too low and the 3 recombinations 0.28 eV (22%) too high. In rev-vdW-DF2, 29 differences between them of over 0.2 eV (0.87 on average) were 58% off, and 86% had the right sign. So rev-vdW-DF2 missed our pass mark (0.2 eV and 25%, with differences under 50% off and 85% right in sign). RPBE met it. Trends between faces are barely tested. No measured case had a halogen, a precursor or a large ligand, or was on Mo or a silicide.", "A random 162 steps were searched again on PET-MAD alone, about three times as hard and from another seed. In rev-vdW-DF2 its top was over 0.1 eV lower (about 14% of a typical barrier) in 24, and that much higher in 11. Only 10 of the lower ones were converged saddles that lead to the products, and those were at most 0.5 eV lower.", "As a test of the program alone, VASP made r²SCAN+rVV10 single points on the same structures for 1099 steps of smaller fragments without spin. Its barriers differed from our DFT code's by a mean 0.004 eV (0.6% of their mean size), and by at most 0.03."], "outcome": "The top is a saddle that was converged on DFT's forces, with a negative curvature along its mode. DFT relaxations from its two sides gave the structures before and after it. Those could stop at 0.05 eV/Å, so either may be a shelf and no true minimum.", "top_above_the_reactants_eV": {"rev-vdW-DF2": 0.78, "r²SCAN+rVV10": 0.83, "optB88-vdW": 0.87, "RPBE": 0.99, "range": "0.21 eV, 24% of their mean size (0.09 eV without RPBE)"}, "top_above_the_free_molecule_eV": {"rev-vdW-DF2": -1.52, "r²SCAN+rVV10": -1.64, "optB88-vdW": -1.48, "RPBE": -0.67, "range": "0.97 eV, 73% of their mean size (0.16 eV without RPBE)", "signs": "agree"}, "reaction_energy_eV": {"rev-vdW-DF2": 0.12, "r²SCAN+rVV10": 0.15, "optB88-vdW": 0.19, "RPBE": 0.3, "range": "0.18 eV, 95% of their mean size (0.07 eV without RPBE)", "signs": "agree"}, "rates": {"about": "By transition-state theory, at kT/h over the highest in free energy of the top and the two sides, with no tunnelling, diffusion or count of equivalent paths. Where two fragments meet, a constant is per site, and is to be multiplied by both coverages. The adsorbate's atoms vibrate harmonically on a rigid slab, with imaginary modes and those under 50 cm⁻¹ raised to that, which understates the entropy of what is loosely bound.", "°C": [200, 300, 400], "forward": {"rev-vdW-DF2_zero_point_change_to_the_top_eV": -0.16, "rev-vdW-DF2_prefactor_over_the_top_at_300_°C_per_s": "4.7e+12", "log10_rate_constant_per_s": {"rev-vdW-DF2": [6.0, 7.2, 8.1], "r²SCAN+rVV10": [5.5, 6.8, 7.7], "optB88-vdW": [5.1, 6.4, 7.4], "RPBE": [3.8, 5.4, 6.5], "range": [2.2, 1.8, 1.6], "range_without_RPBE": [0.9, 0.8, 0.7]}}, "backward": {"rev-vdW-DF2_zero_point_change_to_the_top_eV": 0.0, "rev-vdW-DF2_prefactor_over_the_top_at_300_°C_per_s": "9.5e+12", "log10_rate_constant_per_s": {"rev-vdW-DF2": [5.9, 7.2, 8.1], "r²SCAN+rVV10": [5.7, 7.0, 7.9], "optB88-vdW": [5.7, 7.0, 7.9], "RPBE": [5.7, 7.0, 7.9], "range": [0.2, 0.2, 0.2], "range_without_RPBE": [0.2, 0.2, 0.2]}}, "from_the_gas": {"about": "Of an ideal gas that is trapped at every collision, and then either leaves or takes this step, on 15 sites a nm².", "collisions_per_site_and_s_at_10_Pa": [15000.0, 13000.0, 12000.0], "log10_chance_per_collision": {"rev-vdW-DF2": [0.0, 0.0, 0.0], "r²SCAN+rVV10": [0.0, 0.0, 0.0], "optB88-vdW": [0.0, 0.0, 0.0], "RPBE": [0.0, 0.0, 0.0], "range": [0.0, 0.0, 0.0], "range_without_RPBE": [0.0, 0.0, 0.0]}}}, "in_rev-vdW-DF2": {"apart": {"HCHO*": "C to 1 Si; O to 1 Ti", "HCO*": "C to 1 Si and 2 Ti; H to 1 Ti; O to 1 Ti", "H*": "H to 2 Ti"}, "along_the_path": {"before": {"eV_against_the_top_on_the_structures_mesh": -0.71, "parting_C1–H3_Å": 1.1, "bonded": "C to 1 Si; O to 2 Ti"}, "top": {"eV_against_the_top_on_the_structures_mesh": 0.0, "parting_C1–H3_Å": 1.71, "bonded": "C to 1 Si and 1 Ti; H to 1 Ti; O to 2 Ti"}, "after": {"eV_against_the_top_on_the_structures_mesh": -0.31, "parting_C1–H3_Å": 2.6, "bonded": "C to 1 Si and 1 Ti; H to 1 Si and 1 Ti; O to 2 Ti"}}, "at_the_top": {"bonds_to_the_slab_Å": {"C1–Si(s)": [1.9], "C1–Ti(s)": [2.2], "H3–Ti(s)": [1.8], "O4–Ti(s)": [1.97, 2.31]}, "own_bonds_Å": {"C1–H2": 1.1, "C1–O4": 1.38}, "bader_charge_e": -1.57, "bader_charges_e": {"C1": -0.28, "H2": 0.07, "H3": -0.23, "O4": -1.13}, "work_function_eV": {"clean": 4.38, "with_it": 4.29}, "d_band_centre_of_the_bonded_atoms_when_clean_eV": 1.09, "largest_move_of_a_slab_atom_Å": 0.27, "wavenumbers_cm-1": "914i 195 263 383 390 586 688 912 1022 1186 1528 3004", "structure_Å": "C1 0.00 0.00 1.33; H2 0.34 -0.32 2.33; H3 -0.21 -1.66 0.99; O4 -1.25 0.58 1.28; Ti(s) -0.90 -0.88 -0.48; Si(s) 1.03 0.86 0.00; Ti(s) -1.82 1.93 -0.03"}}, "notes": ["No barrier was sought between the gas and its adsorbed state."], "run_times": ["a search for a fragment's poses with the learned potential PET-MAD (76 atoms): 205 s on 16 vCPUs (Intel Xeon).", "a search for a step's saddles with the learned potential PET-MAD (76 atoms): 868 s on 16 vCPUs (AMD EPYC).", "rev-vdW-DF2 search for a saddle and its ends in our DFT code, with the learned potential PET-MAD choosing the steps (76 atoms): 390 s on 16 vCPUs (AMD EPYC).", "rev-vdW-DF2 relaxation of a slab in our DFT code (72 atoms): 31 s on 16 vCPUs (AMD EPYC).", "rev-vdW-DF2 single point on a slab in our DFT code, with a search for lower electronic states, 3 runs (72 to 76 atoms): 17 to 298 s each on 16 vCPUs (AMD EPYC, Intel Xeon).", "r²SCAN+rVV10 single point on a slab in our DFT code, with a search for lower electronic states, 2 runs (72 to 76 atoms): 97 to 131 s each on 16 vCPUs (AMD EPYC, Intel Xeon).", "optB88-vdW single point on a slab in our DFT code, with a search for lower electronic states, 2 runs (72 to 76 atoms): 38 to 41 s each on 16 vCPUs (AMD EPYC, Intel Xeon).", "RPBE single point on a slab in our DFT code, with a search for lower electronic states, 2 runs (72 to 76 atoms): 36 to 38 s each on 16 vCPUs (AMD EPYC, Intel Xeon).", "searches for saddles and their ends with a learned potential, and not DFT (76 atoms): 25 s on one shared H100.", "rev-vdW-DF2 force constants of an adsorbate by finite differences in our DFT code (76 atoms): 327 s on 16 vCPUs (AMD EPYC)."]}